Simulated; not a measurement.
{"property": "capture of carriers at a defect's level", "host": "β-Si₃N₄", "formula": "Si3N4", "space_group": "P6_3/m", "defect": "C on a site of Si next to Ti on a site of Si", "symbol": "C_Si–Ti_Si", "level": "(+1/0)", "method": "Every value is calculated by DFT, and not measured, in our plane-wave PAW DFT code. Each is under its method's name: the screened hybrid HSE06; DD-r²SCAN, which is r²SCAN with a share of 1/ε∞ = 0.248 of unscreened exact exchange; the middle-range hybrid HISS; or plain r²SCAN, whose gap is too narrow. The cell has 168 sites, on r²SCAN's lattice, with one mean-value k-point and smooth cutoffs centred on 480 eV (HSE06 and HISS) and 510 eV (DD-r²SCAN and r²SCAN). Each charge's start came from a search of many sites, shapes and spins in r²SCAN and HSE06, on an earlier build. HSE06 relaxed those starts. To find two states that a downhill path joins, one charge's structure is then given the other charge and relaxed. Each method relaxed both states at those spins, and followed each along the line through the minima, with closed shells kept unpolarised. Lower electronic states were searched for at both minima's structures, and not at the other points. The points take a looser SCF tolerance than the default, which moved a test's energy by under 0.2 meV. Where the carrier leaves its orbital on the defect, the difference of the two curves is extended as a straight line. Levels have Kumagai and Oba's correction (Phys. Rev. B 89, 195205), and count from that method's own band edges. The ions beyond the cell are added, as a second vibration that a point charge displaces, to the relaxation energies, Huang–Rhys factors, light, barriers and cross-sections. Cross-sections follow Alkauskas, Yan and Van de Walle (Phys. Rev. B 90, 075202), on each method's anharmonic curves. All take HSE06's electron–phonon coupling with the bands within 26 meV of the edge, uncorrected for the cell's charge, and a point charge's Sommerfeld factor at HSE06's harmonic mean mass. That analysis is by our own code. There is no spin–orbit coupling, dispersion term, vibrational entropy or narrowing of the gap by vibrations.", "lab_check": {"result": "This kind missed most of the marks that were set before it was compared with measurements. Only its levels passed. The figures are HSE06's, mostly for Si, Ge and GaN, and no gate oxide or silicon nitride was checked.", "levels": "Passed in HSE06 and DD-r²SCAN, and missed in the other two. 55 of 57 were found, and missed by 0.13 eV on average (10% of the gap), and by up to 0.67. DD-r²SCAN's missed by 0.13, HISS's by 0.18 and r²SCAN's by 0.28. Differences within a host missed by 0.14 eV, which is 90% of their mean size, though those over 0.2 eV had the right sign in 93% of pairs. The only three in oxides (Ga₂O₃ and ZnO) were all about 0.4 eV too shallow (34 to 71% of their depth). HSE06's gaps of GaN and AlN are 8% too narrow, and the other hybrids' 5 to 16% too wide. Oxides' gaps may be further off.", "relaxation_energies": "Missed. 20 were too large by 0.17 eV on average (53% of the measured mean), as an offset and not a factor, and the other hybrids' were larger still. In GaN about 0.07 eV of that comes from how the measured ones are defined. Changes within a host were good to 28%, and those over 0.1 eV had the right sign in 96% of pairs. Ten phonon energies were 37% too low, largely as they leave out the ions beyond the cell.", "light": "Missed. All 16 energies were too low, by 0.45 eV on average (17%; DD-r²SCAN's missed by 12% and HISS's by 11%) and by up to 1.3 in ZnO, though changes over 0.2 eV within a host all had the right sign. Ten widths in GaN were within 11% on average, but their order was unreliable.", "cross_sections": "Missed badly. 30 of 44 got a value. The 16 that release under three times their relaxation energy were off by a median factor of 10, and by up to 10⁵. The other 14 were off by a median factor of about 6,000, and by up to 10¹⁰ or more, nearly all too low, as were all 7 at attractive centres.", "barriers": "Missed. The cross-sections' own had a value for only 11, which missed by 0.02 eV on average, or as much as their size. Of the 16 classical barriers on the curves, 8 were under 0.1 eV, and the rest were 0.12 to 2.3 eV. So a high barrier or a small cross-section here doesn't show that the real capture is slow."}, "known_error": "A random sample, of 69 levels of 25 defects, was repeated in HSE06 in a cell about twice as large, at one k-point. In gaps over 2 eV the levels moved by 0.3% of the gap on average, the relaxation energies by 1.5% of their mean and the barriers by 5% of theirs. In narrower gaps those were 1.3%, 7% and 27%, the last mostly in a few cases. Cross-sections typically moved under twofold, but at worst by over 10⁵ (in Ge). By the later, fuller set of those repeats, about one in nine distances between the minima, and one in seven Huang–Rhys factors, moved by 10% or more. Searching 26 crossings in all coordinates changed their barriers by about 20% of their mean, and lowered 5 by over 0.1 eV. In a small cell, VASP's HSE06 repeated 172 sums of the two relaxation energies to 0.3% of their mean in the wider gaps, and to 0.5% in the narrower. In one more it ended in another electronic state, and was 55% higher. A barrier that rests on an extended curve is rough. Searching 61 defects again, with three times the random moves, found a lower state at 7 of their 183 stable charges (4%).", "definitions": "Q is the mass-weighted distance along the straight line from the higher charge's minimum (x = 0) to the lower's (x = 1). A charge's relaxation energy is its energy at the other's structure above its own minimum. Its phonon energy is from the cell's curvature along Q about that minimum, and its Huang–Rhys factor counts the phonons in its relaxation. A barrier on the curves is the least classical energy at which the two states meet, with the carrier at its band's edge. Tunnelling or a crossing off the line can make a real activation energy far lower, and a repulsive centre's field adds to it. Marcus's is (released − λ)²/4λ, for the mean relaxation energy λ, where the two are within twofold. A capture is inverted if it releases more than the final charge's relaxation energy. Light's energies are vertical ones, between the level and that band's edge. They're given where they lie in the gap and both charges keep the carrier on the defect, and don't show that it glows. A width is at half height, for a Gaussian. It takes one vibration along the line for all those in the cell, and so is narrower than they would give wherever soft and stiff ones both take part. A cross-section is for direct capture by many phonons alone, into one final structure, and is the coefficient over √(3kT/m), with the density-of-states mass. It leaves out capture through excited or hydrogen-like states, other vibrations, Auger capture and light, so a real one can be far larger. The carrier is taken to be in its band, though many oxides trap holes by themselves. A host's atom between the sites, with an empty site beside it, has sometimes just swung aside by about 1 Å, with its bonds whole. A small v is a vacancy.", "notes_with_values_in_HSE06_unless_they_name_another_method": ["Some of these results are doubtful; see the notes after them."], "band_gap_eV": {"HSE06": 5.77, "DD-r²SCAN": 6.95, "HISS": 6.62, "r²SCAN": 4.99}, "level_above_valence_band_eV": {"HSE06": 1.13, "DD-r²SCAN": 1.77, "HISS": 1.68, "r²SCAN": 0.57}, "distance_between_the_minima_u½Å": {"HSE06": 1.3, "DD-r²SCAN": 1.27, "HISS": 1.26, "r²SCAN": 1.29}, "longest_move_of_an_atom_Å": {"HSE06": 0.16, "DD-r²SCAN": 0.14, "HISS": 0.14, "r²SCAN": 0.16}, "part_of_each_relaxation_energy_from_ions_beyond_the_cell_eV": 0.21, "states": [{"charge": 1, "net_spin_μB": 1, "structure_in_HSE06": "One C lies 0.76 Å from a 4-fold site of Si, with 3 N at 1.36 to 1.39 Å. One Ti lies on a 4-fold site of Si, with 4 N at 1.85 to 1.98 Å. Those two atoms are 2.97 Å apart.", "relaxation_is_a_rough_one_from_an_extended_curve_in": "r²SCAN", "relaxation_energy_eV": {"HSE06": 0.87, "DD-r²SCAN": 0.95, "HISS": 0.99, "r²SCAN": 0.75}, "phonon_energy_meV": {"HSE06": 57, "DD-r²SCAN": 61, "HISS": 63, "r²SCAN": 54}, "Huang_Rhys_factor": {"HSE06": 13.0, "DD-r²SCAN": 14.0, "HISS": 14.0, "r²SCAN": 12.0}}, {"charge": 0, "net_spin_μB": 0, "structure_in_HSE06": "One C lies 0.71 Å from a 4-fold site of Si, with 3 N at 1.36 to 1.39 Å. One Ti lies on a 4-fold site of Si, with 4 N at 1.85 to 1.99 Å. Those two atoms are 2.96 Å apart.", "relaxation_energy_eV": {"HSE06": 0.95, "DD-r²SCAN": 1.01, "HISS": 1.04, "r²SCAN": 0.87}, "phonon_energy_meV": {"HSE06": 62, "DD-r²SCAN": 66, "HISS": 69, "r²SCAN": 59}, "Huang_Rhys_factor": {"HSE06": 14.0, "DD-r²SCAN": 14.0, "HISS": 14.0, "r²SCAN": 13.0}}], "electron_capture": {"reaction": "C_Si–Ti_Si(+1) + e⁻ → C_Si–Ti_Si(0)", "centre": "attractive", "energy_released_eV": {"HSE06": 4.64, "DD-r²SCAN": 5.18, "HISS": 4.94, "r²SCAN": 4.42}, "barrier_rests_on_an_extended_curve_in": "r²SCAN", "barrier_on_the_curves_eV": {"HSE06": "over 2.5", "DD-r²SCAN": "over 2.5", "HISS": "over 2.5", "r²SCAN": "over 2.5"}, "Marcus's_barrier_eV": {"HSE06": "over 2.5", "DD-r²SCAN": "over 2.5", "HISS": "over 2.5", "r²SCAN": "over 2.5"}, "emitted_light_eV": {"HSE06": 3.69, "DD-r²SCAN": 4.17, "HISS": 3.91, "r²SCAN": 3.54}, "its_width_at_0_K_eV": {"HSE06": 0.63, "DD-r²SCAN": 0.66, "HISS": 0.67, "r²SCAN": 0.61}, "absorbed_light_that_frees_the_carrier_eV": {"HSE06": 5.51, "DD-r²SCAN": 6.14, "HISS": 5.94}, "doubts_on_the_cross_section": "In HSE06 the capture releases over three times its relaxation energy, where one vibration gives far too little, and other routes usually take over. An attractive centre often captures much faster through its hydrogen-like states.", "direct_multiphonon_cross_section_at_300_K_cm²": {"HSE06": "under 1e-24", "DD-r²SCAN": "under 1e-24", "HISS": "under 1e-24", "r²SCAN": "under 1e-24"}, "in_HSE06": {"coupling_eV_per_u½Å": 0.0047, "coupling_taken_at": "C_Si–Ti_Si(0)", "Sommerfeld_factor_at_300_K": 14.0}}, "hole_capture": {"reaction": "C_Si–Ti_Si(0) + h⁺ → C_Si–Ti_Si(+1)", "centre": "neutral", "energy_released_eV": {"HSE06": 1.13, "DD-r²SCAN": 1.77, "HISS": 1.68, "r²SCAN": 0.57}, "barrier_rests_on_an_extended_curve_in": "HSE06 and r²SCAN", "barrier_on_the_curves_eV": {"HSE06": 0.02, "r²SCAN": 0.01}, "Marcus's_barrier_eV": {"HSE06": 0.01, "DD-r²SCAN": 0.16, "HISS": 0.11, "r²SCAN": 0.02}, "emitted_light_eV": {"HSE06": 0.26, "DD-r²SCAN": 0.82, "HISS": 0.69}, "its_width_at_0_K_eV": {"DD-r²SCAN": 0.63}, "absorbed_light_that_frees_the_carrier_eV": {"HSE06": 2.08, "DD-r²SCAN": 2.78, "HISS": 2.72, "r²SCAN": 1.45}, "direct_multiphonon_cross_section_at_300_K_cm²": {"HSE06": 8.6e-15, "DD-r²SCAN": 4.4e-16, "HISS": 1.2e-15, "r²SCAN": 9.1e-15}, "its_range_among_the_hybrids_in_decades": 1.3, "in_HSE06": {"coupling_eV_per_u½Å": 0.057, "coupling_taken_at": "C_Si–Ti_Si(+1)", "Sommerfeld_factor_at_300_K": 1.0, "coefficient_at_300_K_cm³_per_s": 9.9e-08, "cross_section_cm²": {"150 K": 1.2e-14, "450 K": 7.2e-15}, "its_activation_energy_near_300_K_eV": -0.01}}, "agreement_between_methods": {"the_level_lies": {"in the gap's lower half": "HSE06, DD-r²SCAN, HISS and r²SCAN"}, "the_lower_barrier_on_the_curves_is": {"the hole's": "HSE06, DD-r²SCAN, HISS and r²SCAN"}, "the_electron's_capture_is": {"inverted": "HSE06, DD-r²SCAN, HISS and r²SCAN"}, "the_hole's_capture_is": {"inverted": "HSE06, DD-r²SCAN and HISS", "not inverted": "r²SCAN"}, "range_of_λ_among_the_hybrids_as_percent_of_its_mean": 11}, "atoms_in_HSE06": {"orbital_that_takes_the_carrier": "By Löwdin's projections at x = 0.5 and one k-point, which can make like atoms differ, it has 67% on N7 (mostly p), 7% on N5 (mostly p) and 5% on N8 (mostly p), and 2% on the half of the atoms that is furthest from the defect.", "bonds_and_near_distances_that_change_most_Å_from_+1_to_0": ["Si2–N7 1.724 → 1.637", "Si1–N7 1.724 → 1.639", "Si1–N12 1.724 → 1.760", "Si2–N10 1.732 → 1.769", "Si1–N9 1.732 → 1.767", "Si2–N11 1.729 → 1.763"], "columns": "atom | place at x = 0, in Å from the defect's middle | move to x = 1, in Å | moments at x = 0 and 1, in μB | Bader charges likewise", "nearest_atoms": ["C1 | -0.34 0.14 1.44 | 0.05 -0.02 0.00 | 0.00 0.00 | 1.51 1.50", "Ti1 | 0.34 -0.14 -1.44 | 0.05 -0.03 0.01 | 0.00 0.00 | 2.17 2.17", "N1 | -0.03 0.77 0.28 | 0.01 0.00 0.01 | 0.00 0.00 | -1.67 -1.69", "N2 | -1.09 -1.02 1.39 | 0.00 0.00 0.00 | 0.00 0.00 | -1.85 -1.86", "N3 | 0.01 0.70 2.65 | 0.01 -0.01 0.01 | 0.00 0.00 | -1.84 -1.84", "N4 | -1.13 -1.26 -1.57 | 0.01 0.00 0.00 | 0.00 0.00 | -2.09 -2.11", "N5 | 1.79 -1.34 -1.46 | 0.01 -0.01 -0.15 | 0.07 0.00 | -2.08 -2.09", "N6 | 0.31 0.77 -3.09 | 0.00 -0.01 0.01 | 0.00 0.00 | -2.12 -2.14", "N7 | 1.80 -1.34 1.31 | -0.04 0.04 -0.03 | 0.67 0.00 | -1.69 -2.28", "N8 | 1.68 -1.24 4.11 | 0.00 0.00 0.10 | 0.05 0.00 | -2.35 -2.38", "Si1 | 1.53 -3.04 1.33 | -0.01 0.12 -0.01 | 0.05 0.00 | 3.19 3.18", "Si2 | 3.34 -0.58 1.33 | -0.10 -0.04 0.00 | 0.05 0.00 | 3.19 3.18", "N9 | 0.68 -3.48 2.77 | -0.01 0.02 0.00 | 0.01 0.00 | -2.39 -2.39", "N10 | 4.20 -1.00 -0.12 | -0.01 0.01 0.00 | 0.01 0.00 | -2.39 -2.39", "N11 | 4.16 -1.02 2.79 | -0.01 0.01 0.00 | 0.02 0.00 | -2.38 -2.39", "N12 | 3.09 -3.79 1.33 | -0.02 0.02 0.00 | 0.00 0.00 | -2.40 -2.40"]}, "curves_in_HSE06": {"columns": "x | Q in u½Å | the cell's energy in eV above its own minimum, of C_Si–Ti_Si(+1) | of C_Si–Ti_Si(0). Brackets mark a point that the curve leaves out, as one charge's electrons are changing their state there or before it, and a dash one that wasn't obtained.", "points": ["-2.03 | -2.64 | 2.589 | 5.839", "-1.47 | -1.92 | 1.392 | 4.119", "-0.95 | -1.25 | 0.595 | 2.679", "-0.46 | -0.60 | 0.138 | 1.536", "0.00 | 0.00 | 0.000 | 0.743", "0.25 | 0.33 | 0.042 | 0.424", "0.50 | 0.65 | 0.168 | 0.191", "0.75 | 0.98 | 0.377 | 0.048", "1.00 | 1.30 | 0.667 | 0.000", "1.43 | 1.86 | (1.311) | 0.146", "1.86 | 2.43 | (1.943) | 0.609", "2.29 | 2.99 | – | 1.410", "2.74 | 3.57 | – | 2.612"]}, "host_crystal": {"primitive_cell_Å": ["0.0000 0.0000 -2.9061", "3.8027 -6.5865 0.0000", "-7.6055 0.0000 0.0000"], "supercell_matrix": [[0, 2, 1], [0, 1, -1], [-4, -1, 0]], "nearest_image_Å": 13.2, "means_over_directions_in_r²SCAN": {"optical_permittivity": 4.02, "static_permittivity": 7.75, "mean_longitudinal_optical_phonon_meV": 130}, "masses_of_one_band_and_valley_in_HSE06": {"electron": {"density_of_states": 0.71, "harmonic_mean": 0.47}, "hole": {"density_of_states": 1.0, "harmonic_mean": 0.96}}}, "notes_on_the_results": {"notes_with_values_in_HSE06_unless_they_name_another_method": ["This C_Si–Ti_Si(0) lies 0.35 eV above the lowest that was found at that charge, and so is metastable. The level between the two charges' lowest states is at 0.78 eV from the valence band's edge."]}, "run_times": ["HSE06 relaxation and search for lower electronic states in our DFT code, 4 runs (168 atoms): 18 to 34 s each on one H100.", "HSE06 in our DFT code: both charges' relaxations, the points of both curves, and the searches for lower electronic states (168 atoms): 133 s on one H100.", "HSE06 relaxation of the perfect supercell, and band edges in the primitive cell, in our DFT code (168 atoms): 27 s on one H200.", "HSE06 electron–phonon couplings with the band edges in our DFT code (168 atoms): 109 s on one H100.", "DD-r²SCAN in our DFT code: both charges' relaxations, the points of both curves, and the searches for lower electronic states (168 atoms): 171 s on one H100.", "DD-r²SCAN relaxation of the perfect supercell, and band edges in the primitive cell, in our DFT code (168 atoms): 17 s on one H200.", "HISS in our DFT code: both charges' relaxations, the points of both curves, and the searches for lower electronic states (168 atoms): 265 s on one H100.", "HISS relaxation of the perfect supercell, and band edges in the primitive cell, in our DFT code (168 atoms): 37 s on one H200.", "r²SCAN in our DFT code: both charges' relaxations, the points of both curves, and the searches for lower electronic states (168 atoms): 576 s on 32 vCPUs (AMD EPYC 9755).", "r²SCAN relaxation of the perfect supercell, and band edges in the primitive cell, in our DFT code (168 atoms): 12 s on 32 vCPUs (AMD EPYC)."]}